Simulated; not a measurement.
{"series": "the passivants of one O vacancy (at O94, a vacancy of O) in a stack of amorphous Al₂O₃ on amorphous InGaZn₄O₇, by the passivant", "what_changes": "the passivant", "about": "These values are gathered from the members' own records, and the series may have further members that aren't given here. A pair of members is compared in the methods that have both. The methods disagree on it if two put it in opposite orders, each by more than any stated margin, and it's otherwise too close to tell if one is within that margin. Signs are counted likewise. A percentage is null where the mean size is within the margin. Agreement between methods doesn't show that they're right.", "quantities": [{"quantity": "the binding energy against the free atoms or radicals, in eV, with the Fermi level at mid-gap in amorphous InGaZn₄O₇", "methods_and_checks": ["Plane-wave PAW DFT, with waves that fade out about a cutoff of 510 eV and end at 561, the one k-point (¼, ¼, ¼) and 0.01 eV of Gaussian smearing. The meta-GGA r²SCAN and the screened hybrid HSE06 each relaxed all the atoms, at a fixed lattice. The learned potential PET-MAD proposed the forms. Each defect is in its lowest held charge, and a group such as OH is whole unless a note says otherwise. A layer's band edges are calculated apart, in the same functional on a k-mesh, and lined up by the potential at its inner atoms. They are the bulk material's, and lack a thin layer's confinement, though a monolayer's are those of the lone sheet. A crystal's have r²SCAN's shift from spin–orbit coupling, which nothing else has, and a glass's lie in the tails of its bands. Against 10 measured activation energies of H₂'s reaction with dangling bonds and of the H's loss, with zero-point terms, HSE06 was 0.35 eV off on average (16% of their size). That missed our marks, but beat predicting no change between like cases. The others' mean misses were: HISS 0.36 eV (17%), r²SCAN 0.39 eV (18%). At the Si and Ge of a channel, its barriers counted from H₂ in the gas were on average 0.33 eV too low (21%), and its energies to free an H atom 0.48 eV too high (18%). Some of the measured barriers count from H₂ dissolved in the oxide, which could move that first error by 0.1 eV (6%) either way. Those are all in Si, SiGe, SiC or SiO₂, and no other material's, passivant's or step's energy was checked. r²SCAN's anharmonic X–H stretches were on average 2.6% from 12 measured ones, some of them on free surfaces. That failed our check, as it did no better between like cases than predicting no change. Against 10 measured levels of dangling bonds at Si and SiC under SiO₂, HSE06 was 0.58 eV off on average (28% of the gap). That failed our check, as it did no better between like cases than predicting no change. On Si its +1/0 levels were on average 0.31 eV too low (28%), and its 0/−1 levels 0.13 eV too high (12%). On SiC those of a C adatom over a second-layer C, which may not be the measured centre, were 2.01 eV too high (62%). Against 46 measured levels of main-group defects in bulk crystals, placed in the middle of such stacks' channels, HSE06 gave a value for 43, and was 0.13 eV off on average (7% of the gap). That missed our marks, but beat predicting no change between like cases. Against 24 measured levels of transition metals placed likewise, HSE06 was 0.18 eV off on average (13% of the gap). That passed our check. Against 9 measured levels in insulators, which are less surely assigned, HSE06 gave a value for 7, and was 0.54 eV off on average (8% of the insulator's calculated gap), mostly too low. That missed our marks, but beat predicting no change between like cases. Against 36 measured valence offsets at insulators, HSE06 was 0.73 eV off on average (36% of their size), mostly too low. That missed our marks, but beat predicting no change between like cases. HSE06's isotropic hyperfine couplings were a median of 22% from 9 measured ones. That missed our marks, but beat predicting no change between like cases."], "members": [{"member": "2 F", "note": "At mid-gap HSE06 has the charge +2 when bare, and 0 with the passivant. Bare: In HSE06 these atoms have left their sites in the clean stack, by up to 2.1 Å: in charge +2, +1 and 0, Al163. The energies and levels of such a charge include that rearrangement. Bare: In charge +2 the atoms ended in different forms in HSE06 and r²SCAN, so part of their difference is one of structure.", "HSE06": 6.46, "HISS": 6.51, "r²SCAN": 7.78}, {"member": "2 H", "note": "At mid-gap HSE06 has the charge +2 when bare, and +4 with the passivant. In HSE06's charge +4 the passivant has left the vacancy's neighbours, and bonds only to O137 and O96. That charge's energies and levels are those of the open vacancy with the passivant beside it. In HSE06's charge +3 the passivant has left the vacancy's neighbours, and bonds only to O247 and O203. That charge's energies and levels are those of the open vacancy with the passivant beside it. Bare: In HSE06 these atoms have left their sites in the clean stack, by up to 2.1 Å: in charge +2, Zn48 and Al163; in charge +1 and 0, Al163. The energies and levels of such a charge include that rearrangement. Bare: In HSE06's charge +2 the stack has rebonded well beyond the defect, and an atom over 5 Å away has moved by over 1 Å. Its energy and levels include that rearrangement. With the passivant: In HSE06 these atoms have left their sites in the clean stack, by up to 2.1 Å: in charge +4, Zn48 and Al163; in charge +3 and +2, Al163. The energies and levels of such a charge include that rearrangement.", "HSE06": 7.58, "HISS": 7.94, "r²SCAN": 6.95}, {"member": "F", "note": "At mid-gap HSE06 has the charge +2 when bare, and +1 with the passivant. Bare: In HSE06 these atoms have left their sites in the clean stack, by up to 2.1 Å: in charge +2, +1 and 0, Al163. The energies and levels of such a charge include that rearrangement. Bare: In charge +2 the atoms ended in different forms in HSE06 and r²SCAN, so part of their difference is one of structure.", "HSE06": 4.03, "r²SCAN": 4.57}, {"member": "H", "note": "At mid-gap HSE06 has the charge +2 when bare, and +3 with the passivant. In HSE06's charge +3 the passivant has left the vacancy's neighbours, and bonds only to O96. That charge's energies and levels are those of the open vacancy with the passivant beside it. In HSE06's charge +2 the passivant has left the vacancy's neighbours, and bonds only to O257. That charge's energies and levels are those of the open vacancy with the passivant beside it. Bare: In HSE06 these atoms have left their sites in the clean stack, by up to 2.1 Å: in charge +2, +1 and 0, Al163. The energies and levels of such a charge include that rearrangement. Bare: In charge +2 the atoms ended in different forms in HSE06 and r²SCAN, so part of their difference is one of structure. With the passivant: In HSE06 these atoms have left their sites in the clean stack, by up to 2.0 Å: in charge +3, Zn48, Al157 and Al163; in charge +2 and +1, Al157. The energies and levels of such a charge include that rearrangement. With the passivant: In HSE06's charge +3 the stack has rebonded well beyond the defect, and an atom over 5 Å away has moved by over 1 Å. Its energy and levels include that rearrangement."}, {"member": "N", "note": "At mid-gap HSE06 has the charge +2 when bare, and 0 with the passivant. In HSE06's charge +5 the passivant has left the vacancy's neighbours, and bonds only to O257 and O247. The vacancy has itself moved or spread, so that charge's energies and levels include a rearrangement, which the bare defect's may lack. Bare: In HSE06 these atoms have left their sites in the clean stack, by up to 2.1 Å: in charge +2, Zn48 and Al163; in charge +1 and 0, Al163. The energies and levels of such a charge include that rearrangement. Bare: In HSE06's charge +2 the stack has rebonded well beyond the defect, and an atom over 5 Å away has moved by over 1 Å. Its energy and levels include that rearrangement. With the passivant: In HSE06 these atoms have left their sites in the clean stack, by up to 3.9 Å: in charge +5, Al157, Al163, O211, O246, O257 and O269; in charge +4 and +3, Al157, Al163, O211, O246 and O257; in charge +2, Al163, O211, O246 and O257. The energies and levels of such a charge include that rearrangement. With the passivant: In HSE06's charge +5, +4, +3 and +2 the stack has rebonded well beyond the defect, and an atom over 5 Å away has moved by over 1 Å. Its energy and levels include that rearrangement. ", "HSE06": 1.68, "HISS": 1.52, "r²SCAN": 2.54}]}, {"quantity": "the energy that passivation takes up, in eV, with atoms exchanged with their elements and the Fermi level at mid-gap in amorphous InGaZn₄O₇", "methods_and_checks": ["Plane-wave PAW DFT, with waves that fade out about a cutoff of 510 eV and end at 561, the one k-point (¼, ¼, ¼) and 0.01 eV of Gaussian smearing. The meta-GGA r²SCAN and the screened hybrid HSE06 each relaxed all the atoms, at a fixed lattice. The learned potential PET-MAD proposed the forms. Each defect is in its lowest held charge, and a group such as OH is whole unless a note says otherwise. A layer's band edges are calculated apart, in the same functional on a k-mesh, and lined up by the potential at its inner atoms. They are the bulk material's, and lack a thin layer's confinement, though a monolayer's are those of the lone sheet. A crystal's have r²SCAN's shift from spin–orbit coupling, which nothing else has, and a glass's lie in the tails of its bands. Against 10 measured activation energies of H₂'s reaction with dangling bonds and of the H's loss, with zero-point terms, HSE06 was 0.35 eV off on average (16% of their size). That missed our marks, but beat predicting no change between like cases. The others' mean misses were: HISS 0.36 eV (17%), r²SCAN 0.39 eV (18%). At the Si and Ge of a channel, its barriers counted from H₂ in the gas were on average 0.33 eV too low (21%), and its energies to free an H atom 0.48 eV too high (18%). Some of the measured barriers count from H₂ dissolved in the oxide, which could move that first error by 0.1 eV (6%) either way. Those are all in Si, SiGe, SiC or SiO₂, and no other material's, passivant's or step's energy was checked. r²SCAN's anharmonic X–H stretches were on average 2.6% from 12 measured ones, some of them on free surfaces. That failed our check, as it did no better between like cases than predicting no change. Against 10 measured levels of dangling bonds at Si and SiC under SiO₂, HSE06 was 0.58 eV off on average (28% of the gap). That failed our check, as it did no better between like cases than predicting no change. On Si its +1/0 levels were on average 0.31 eV too low (28%), and its 0/−1 levels 0.13 eV too high (12%). On SiC those of a C adatom over a second-layer C, which may not be the measured centre, were 2.01 eV too high (62%). Against 46 measured levels of main-group defects in bulk crystals, placed in the middle of such stacks' channels, HSE06 gave a value for 43, and was 0.13 eV off on average (7% of the gap). That missed our marks, but beat predicting no change between like cases. Against 24 measured levels of transition metals placed likewise, HSE06 was 0.18 eV off on average (13% of the gap). That passed our check. Against 9 measured levels in insulators, which are less surely assigned, HSE06 gave a value for 7, and was 0.54 eV off on average (8% of the insulator's calculated gap), mostly too low. That missed our marks, but beat predicting no change between like cases. Against 36 measured valence offsets at insulators, HSE06 was 0.73 eV off on average (36% of their size), mostly too low. That missed our marks, but beat predicting no change between like cases. HSE06's isotropic hyperfine couplings were a median of 22% from 9 measured ones. That missed our marks, but beat predicting no change between like cases."], "members": [{"member": "2 F", "note": "At mid-gap HSE06 has the charge +2 when bare, and 0 with the passivant. Bare: In HSE06 these atoms have left their sites in the clean stack, by up to 2.1 Å: in charge +2, +1 and 0, Al163. The energies and levels of such a charge include that rearrangement. Bare: In charge +2 the atoms ended in different forms in HSE06 and r²SCAN, so part of their difference is one of structure.", "HSE06": -4.91, "HISS": -5.22, "r²SCAN": -6.07}, {"member": "2 H", "note": "At mid-gap HSE06 has the charge +2 when bare, and +4 with the passivant. In HSE06's charge +4 the passivant has left the vacancy's neighbours, and bonds only to O137 and O96. That charge's energies and levels are those of the open vacancy with the passivant beside it. In HSE06's charge +3 the passivant has left the vacancy's neighbours, and bonds only to O247 and O203. That charge's energies and levels are those of the open vacancy with the passivant beside it. Bare: In HSE06 these atoms have left their sites in the clean stack, by up to 2.1 Å: in charge +2, Zn48 and Al163; in charge +1 and 0, Al163. The energies and levels of such a charge include that rearrangement. Bare: In HSE06's charge +2 the stack has rebonded well beyond the defect, and an atom over 5 Å away has moved by over 1 Å. Its energy and levels include that rearrangement. With the passivant: In HSE06 these atoms have left their sites in the clean stack, by up to 2.1 Å: in charge +4, Zn48 and Al163; in charge +3 and +2, Al163. The energies and levels of such a charge include that rearrangement.", "HSE06": -3.05, "HISS": -3.42}, {"member": "F", "note": "At mid-gap HSE06 has the charge +2 when bare, and +1 with the passivant. Bare: In HSE06 these atoms have left their sites in the clean stack, by up to 2.1 Å: in charge +2, +1 and 0, Al163. The energies and levels of such a charge include that rearrangement. Bare: In charge +2 the atoms ended in different forms in HSE06 and r²SCAN, so part of their difference is one of structure.", "HSE06": -3.26, "HISS": -3.48, "r²SCAN": -3.72}, {"member": "H", "note": "At mid-gap HSE06 has the charge +2 when bare, and +3 with the passivant. In HSE06's charge +3 the passivant has left the vacancy's neighbours, and bonds only to O96. That charge's energies and levels are those of the open vacancy with the passivant beside it. In HSE06's charge +2 the passivant has left the vacancy's neighbours, and bonds only to O257. That charge's energies and levels are those of the open vacancy with the passivant beside it. Bare: In HSE06 these atoms have left their sites in the clean stack, by up to 2.1 Å: in charge +2, +1 and 0, Al163. The energies and levels of such a charge include that rearrangement. Bare: In charge +2 the atoms ended in different forms in HSE06 and r²SCAN, so part of their difference is one of structure. With the passivant: In HSE06 these atoms have left their sites in the clean stack, by up to 2.0 Å: in charge +3, Zn48, Al157 and Al163; in charge +2 and +1, Al157. The energies and levels of such a charge include that rearrangement. With the passivant: In HSE06's charge +3 the stack has rebonded well beyond the defect, and an atom over 5 Å away has moved by over 1 Å. Its energy and levels include that rearrangement."}, {"member": "N", "note": "At mid-gap HSE06 has the charge +2 when bare, and 0 with the passivant. In HSE06's charge +5 the passivant has left the vacancy's neighbours, and bonds only to O257 and O247. The vacancy has itself moved or spread, so that charge's energies and levels include a rearrangement, which the bare defect's may lack. Bare: In HSE06 these atoms have left their sites in the clean stack, by up to 2.1 Å: in charge +2, Zn48 and Al163; in charge +1 and 0, Al163. The energies and levels of such a charge include that rearrangement. Bare: In HSE06's charge +2 the stack has rebonded well beyond the defect, and an atom over 5 Å away has moved by over 1 Å. Its energy and levels include that rearrangement. With the passivant: In HSE06 these atoms have left their sites in the clean stack, by up to 3.9 Å: in charge +5, Al157, Al163, O211, O246, O257 and O269; in charge +4 and +3, Al157, Al163, O211, O246 and O257; in charge +2, Al163, O211, O246 and O257. The energies and levels of such a charge include that rearrangement. With the passivant: In HSE06's charge +5, +4, +3 and +2 the stack has rebonded well beyond the defect, and an atom over 5 Å away has moved by over 1 Å. Its energy and levels include that rearrangement. ", "HSE06": 3.22, "HISS": 3.17, "r²SCAN": 2.24}]}, {"quantity": "the level +4/+3 with the passivant, in eV over the valence edge of amorphous InGaZn₄O₇", "methods_and_checks": ["Plane-wave PAW DFT, with waves that fade out about a cutoff of 510 eV and end at 561, the one k-point (¼, ¼, ¼) and 0.01 eV of Gaussian smearing. The meta-GGA r²SCAN and the screened hybrid HSE06 each relaxed all the atoms, at a fixed lattice. The learned potential PET-MAD proposed the forms. Each defect is in its lowest held charge, and a group such as OH is whole unless a note says otherwise. A layer's band edges are calculated apart, in the same functional on a k-mesh, and lined up by the potential at its inner atoms. They are the bulk material's, and lack a thin layer's confinement, though a monolayer's are those of the lone sheet. A crystal's have r²SCAN's shift from spin–orbit coupling, which nothing else has, and a glass's lie in the tails of its bands. Against 10 measured activation energies of H₂'s reaction with dangling bonds and of the H's loss, with zero-point terms, HSE06 was 0.35 eV off on average (16% of their size). That missed our marks, but beat predicting no change between like cases. The others' mean misses were: HISS 0.36 eV (17%), r²SCAN 0.39 eV (18%). At the Si and Ge of a channel, its barriers counted from H₂ in the gas were on average 0.33 eV too low (21%), and its energies to free an H atom 0.48 eV too high (18%). Some of the measured barriers count from H₂ dissolved in the oxide, which could move that first error by 0.1 eV (6%) either way. Those are all in Si, SiGe, SiC or SiO₂, and no other material's, passivant's or step's energy was checked. r²SCAN's anharmonic X–H stretches were on average 2.6% from 12 measured ones, some of them on free surfaces. That failed our check, as it did no better between like cases than predicting no change. Against 10 measured levels of dangling bonds at Si and SiC under SiO₂, HSE06 was 0.58 eV off on average (28% of the gap). That failed our check, as it did no better between like cases than predicting no change. On Si its +1/0 levels were on average 0.31 eV too low (28%), and its 0/−1 levels 0.13 eV too high (12%). On SiC those of a C adatom over a second-layer C, which may not be the measured centre, were 2.01 eV too high (62%). Against 46 measured levels of main-group defects in bulk crystals, placed in the middle of such stacks' channels, HSE06 gave a value for 43, and was 0.13 eV off on average (7% of the gap). That missed our marks, but beat predicting no change between like cases. Against 24 measured levels of transition metals placed likewise, HSE06 was 0.18 eV off on average (13% of the gap). That passed our check. Against 9 measured levels in insulators, which are less surely assigned, HSE06 gave a value for 7, and was 0.54 eV off on average (8% of the insulator's calculated gap), mostly too low. That missed our marks, but beat predicting no change between like cases. Against 36 measured valence offsets at insulators, HSE06 was 0.73 eV off on average (36% of their size), mostly too low. That missed our marks, but beat predicting no change between like cases. HSE06's isotropic hyperfine couplings were a median of 22% from 9 measured ones. That missed our marks, but beat predicting no change between like cases."], "members": [{"member": "2 H", "note": "In HSE06 these two charges are never the lowest together. In HSE06's charge +4 the passivant has left the vacancy's neighbours, and bonds only to O137 and O96. That charge's energies and levels are those of the open vacancy with the passivant beside it. In HSE06's charge +3 the passivant has left the vacancy's neighbours, and bonds only to O247 and O203. That charge's energies and levels are those of the open vacancy with the passivant beside it. Bare: In HSE06 these atoms have left their sites in the clean stack, by up to 2.1 Å: in charge +2, Zn48 and Al163; in charge +1 and 0, Al163. The energies and levels of such a charge include that rearrangement. Bare: In HSE06's charge +2 the stack has rebonded well beyond the defect, and an atom over 5 Å away has moved by over 1 Å. Its energy and levels include that rearrangement. With the passivant: In HSE06 these atoms have left their sites in the clean stack, by up to 2.1 Å: in charge +4, Zn48 and Al163; in charge +3 and +2, Al163. The energies and levels of such a charge include that rearrangement.", "HSE06": 4.06, "HISS": 4.82, "TASK": 3.12}, {"member": "N", "note": "In HSE06 these two charges are never the lowest together. In HSE06's charge +5 the passivant has left the vacancy's neighbours, and bonds only to O257 and O247. The vacancy has itself moved or spread, so that charge's energies and levels include a rearrangement, which the bare defect's may lack. Bare: In HSE06 these atoms have left their sites in the clean stack, by up to 2.1 Å: in charge +2, Zn48 and Al163; in charge +1 and 0, Al163. The energies and levels of such a charge include that rearrangement. Bare: In HSE06's charge +2 the stack has rebonded well beyond the defect, and an atom over 5 Å away has moved by over 1 Å. Its energy and levels include that rearrangement. With the passivant: In HSE06 these atoms have left their sites in the clean stack, by up to 3.9 Å: in charge +5, Al157, Al163, O211, O246, O257 and O269; in charge +4 and +3, Al157, Al163, O211, O246 and O257; in charge +2, Al163, O211, O246 and O257. The energies and levels of such a charge include that rearrangement. With the passivant: In HSE06's charge +5, +4, +3 and +2 the stack has rebonded well beyond the defect, and an atom over 5 Å away has moved by over 1 Å. Its energy and levels include that rearrangement. ", "TASK": 0.05, "r²SCAN": 0.36}]}, {"quantity": "the level +3/+2 with the passivant, in eV over the valence edge of amorphous InGaZn₄O₇", "methods_and_checks": ["Plane-wave PAW DFT, with waves that fade out about a cutoff of 510 eV and end at 561, the one k-point (¼, ¼, ¼) and 0.01 eV of Gaussian smearing. The meta-GGA r²SCAN and the screened hybrid HSE06 each relaxed all the atoms, at a fixed lattice. The learned potential PET-MAD proposed the forms. Each defect is in its lowest held charge, and a group such as OH is whole unless a note says otherwise. A layer's band edges are calculated apart, in the same functional on a k-mesh, and lined up by the potential at its inner atoms. They are the bulk material's, and lack a thin layer's confinement, though a monolayer's are those of the lone sheet. A crystal's have r²SCAN's shift from spin–orbit coupling, which nothing else has, and a glass's lie in the tails of its bands. Against 10 measured activation energies of H₂'s reaction with dangling bonds and of the H's loss, with zero-point terms, HSE06 was 0.35 eV off on average (16% of their size). That missed our marks, but beat predicting no change between like cases. The others' mean misses were: HISS 0.36 eV (17%), r²SCAN 0.39 eV (18%). At the Si and Ge of a channel, its barriers counted from H₂ in the gas were on average 0.33 eV too low (21%), and its energies to free an H atom 0.48 eV too high (18%). Some of the measured barriers count from H₂ dissolved in the oxide, which could move that first error by 0.1 eV (6%) either way. Those are all in Si, SiGe, SiC or SiO₂, and no other material's, passivant's or step's energy was checked. r²SCAN's anharmonic X–H stretches were on average 2.6% from 12 measured ones, some of them on free surfaces. That failed our check, as it did no better between like cases than predicting no change. Against 10 measured levels of dangling bonds at Si and SiC under SiO₂, HSE06 was 0.58 eV off on average (28% of the gap). That failed our check, as it did no better between like cases than predicting no change. On Si its +1/0 levels were on average 0.31 eV too low (28%), and its 0/−1 levels 0.13 eV too high (12%). On SiC those of a C adatom over a second-layer C, which may not be the measured centre, were 2.01 eV too high (62%). Against 46 measured levels of main-group defects in bulk crystals, placed in the middle of such stacks' channels, HSE06 gave a value for 43, and was 0.13 eV off on average (7% of the gap). That missed our marks, but beat predicting no change between like cases. Against 24 measured levels of transition metals placed likewise, HSE06 was 0.18 eV off on average (13% of the gap). That passed our check. Against 9 measured levels in insulators, which are less surely assigned, HSE06 gave a value for 7, and was 0.54 eV off on average (8% of the insulator's calculated gap), mostly too low. That missed our marks, but beat predicting no change between like cases. Against 36 measured valence offsets at insulators, HSE06 was 0.73 eV off on average (36% of their size), mostly too low. That missed our marks, but beat predicting no change between like cases. HSE06's isotropic hyperfine couplings were a median of 22% from 9 measured ones. That missed our marks, but beat predicting no change between like cases."], "members": [{"member": "2 H", "note": "In HSE06 these two charges are never the lowest together. In HSE06's charge +4 the passivant has left the vacancy's neighbours, and bonds only to O137 and O96. That charge's energies and levels are those of the open vacancy with the passivant beside it. In HSE06's charge +3 the passivant has left the vacancy's neighbours, and bonds only to O247 and O203. That charge's energies and levels are those of the open vacancy with the passivant beside it. Bare: In HSE06 these atoms have left their sites in the clean stack, by up to 2.1 Å: in charge +2, Zn48 and Al163; in charge +1 and 0, Al163. The energies and levels of such a charge include that rearrangement. Bare: In HSE06's charge +2 the stack has rebonded well beyond the defect, and an atom over 5 Å away has moved by over 1 Å. Its energy and levels include that rearrangement. With the passivant: In HSE06 these atoms have left their sites in the clean stack, by up to 2.1 Å: in charge +4, Zn48 and Al163; in charge +3 and +2, Al163. The energies and levels of such a charge include that rearrangement.", "HSE06": 1.13, "HISS": 1.52, "TASK": 0.0}, {"member": "H", "note": "In HSE06 these two charges are never the lowest together. In HSE06's charge +3 the passivant has left the vacancy's neighbours, and bonds only to O96. That charge's energies and levels are those of the open vacancy with the passivant beside it. In HSE06's charge +2 the passivant has left the vacancy's neighbours, and bonds only to O257. That charge's energies and levels are those of the open vacancy with the passivant beside it. Bare: In HSE06 these atoms have left their sites in the clean stack, by up to 2.1 Å: in charge +2, +1 and 0, Al163. The energies and levels of such a charge include that rearrangement. Bare: In charge +2 the atoms ended in different forms in HSE06 and r²SCAN, so part of their difference is one of structure. With the passivant: In HSE06 these atoms have left their sites in the clean stack, by up to 2.0 Å: in charge +3, Zn48, Al157 and Al163; in charge +2 and +1, Al157. The energies and levels of such a charge include that rearrangement. With the passivant: In HSE06's charge +3 the stack has rebonded well beyond the defect, and an atom over 5 Å away has moved by over 1 Å. Its energy and levels include that rearrangement."}, {"member": "N", "note": "In HSE06 these two charges are never the lowest together. In HSE06's charge +5 the passivant has left the vacancy's neighbours, and bonds only to O257 and O247. The vacancy has itself moved or spread, so that charge's energies and levels include a rearrangement, which the bare defect's may lack. Bare: In HSE06 these atoms have left their sites in the clean stack, by up to 2.1 Å: in charge +2, Zn48 and Al163; in charge +1 and 0, Al163. The energies and levels of such a charge include that rearrangement. Bare: In HSE06's charge +2 the stack has rebonded well beyond the defect, and an atom over 5 Å away has moved by over 1 Å. Its energy and levels include that rearrangement. With the passivant: In HSE06 these atoms have left their sites in the clean stack, by up to 3.9 Å: in charge +5, Al157, Al163, O211, O246, O257 and O269; in charge +4 and +3, Al157, Al163, O211, O246 and O257; in charge +2, Al163, O211, O246 and O257. The energies and levels of such a charge include that rearrangement. With the passivant: In HSE06's charge +5, +4, +3 and +2 the stack has rebonded well beyond the defect, and an atom over 5 Å away has moved by over 1 Å. Its energy and levels include that rearrangement. ", "r²SCAN": 0.72}]}, {"quantity": "the level +2/+1 with the passivant, in eV over the valence edge of amorphous InGaZn₄O₇", "methods_and_checks": ["Plane-wave PAW DFT, with waves that fade out about a cutoff of 510 eV and end at 561, the one k-point (¼, ¼, ¼) and 0.01 eV of Gaussian smearing. The meta-GGA r²SCAN and the screened hybrid HSE06 each relaxed all the atoms, at a fixed lattice. The learned potential PET-MAD proposed the forms. Each defect is in its lowest held charge, and a group such as OH is whole unless a note says otherwise. A layer's band edges are calculated apart, in the same functional on a k-mesh, and lined up by the potential at its inner atoms. They are the bulk material's, and lack a thin layer's confinement, though a monolayer's are those of the lone sheet. A crystal's have r²SCAN's shift from spin–orbit coupling, which nothing else has, and a glass's lie in the tails of its bands. Against 10 measured activation energies of H₂'s reaction with dangling bonds and of the H's loss, with zero-point terms, HSE06 was 0.35 eV off on average (16% of their size). That missed our marks, but beat predicting no change between like cases. The others' mean misses were: HISS 0.36 eV (17%), r²SCAN 0.39 eV (18%). At the Si and Ge of a channel, its barriers counted from H₂ in the gas were on average 0.33 eV too low (21%), and its energies to free an H atom 0.48 eV too high (18%). Some of the measured barriers count from H₂ dissolved in the oxide, which could move that first error by 0.1 eV (6%) either way. Those are all in Si, SiGe, SiC or SiO₂, and no other material's, passivant's or step's energy was checked. r²SCAN's anharmonic X–H stretches were on average 2.6% from 12 measured ones, some of them on free surfaces. That failed our check, as it did no better between like cases than predicting no change. Against 10 measured levels of dangling bonds at Si and SiC under SiO₂, HSE06 was 0.58 eV off on average (28% of the gap). That failed our check, as it did no better between like cases than predicting no change. On Si its +1/0 levels were on average 0.31 eV too low (28%), and its 0/−1 levels 0.13 eV too high (12%). On SiC those of a C adatom over a second-layer C, which may not be the measured centre, were 2.01 eV too high (62%). Against 46 measured levels of main-group defects in bulk crystals, placed in the middle of such stacks' channels, HSE06 gave a value for 43, and was 0.13 eV off on average (7% of the gap). That missed our marks, but beat predicting no change between like cases. Against 24 measured levels of transition metals placed likewise, HSE06 was 0.18 eV off on average (13% of the gap). That passed our check. Against 9 measured levels in insulators, which are less surely assigned, HSE06 gave a value for 7, and was 0.54 eV off on average (8% of the insulator's calculated gap), mostly too low. That missed our marks, but beat predicting no change between like cases. Against 36 measured valence offsets at insulators, HSE06 was 0.73 eV off on average (36% of their size), mostly too low. That missed our marks, but beat predicting no change between like cases. HSE06's isotropic hyperfine couplings were a median of 22% from 9 measured ones. That missed our marks, but beat predicting no change between like cases."], "members": [{"member": "2 H", "note": "In HSE06 these two charges are never the lowest together. In HSE06's charge +4 the passivant has left the vacancy's neighbours, and bonds only to O137 and O96. That charge's energies and levels are those of the open vacancy with the passivant beside it. In HSE06's charge +3 the passivant has left the vacancy's neighbours, and bonds only to O247 and O203. That charge's energies and levels are those of the open vacancy with the passivant beside it. Bare: In HSE06 these atoms have left their sites in the clean stack, by up to 2.1 Å: in charge +2, Zn48 and Al163; in charge +1 and 0, Al163. The energies and levels of such a charge include that rearrangement. Bare: In HSE06's charge +2 the stack has rebonded well beyond the defect, and an atom over 5 Å away has moved by over 1 Å. Its energy and levels include that rearrangement. With the passivant: In HSE06 these atoms have left their sites in the clean stack, by up to 2.1 Å: in charge +4, Zn48 and Al163; in charge +3 and +2, Al163. The energies and levels of such a charge include that rearrangement.", "HSE06": 6.32, "HISS": 7.09, "TASK": 5.35}, {"member": "H", "note": "In HSE06 these two charges are never the lowest together. In HSE06's charge +3 the passivant has left the vacancy's neighbours, and bonds only to O96. That charge's energies and levels are those of the open vacancy with the passivant beside it. In HSE06's charge +2 the passivant has left the vacancy's neighbours, and bonds only to O257. That charge's energies and levels are those of the open vacancy with the passivant beside it. Bare: In HSE06 these atoms have left their sites in the clean stack, by up to 2.1 Å: in charge +2, +1 and 0, Al163. The energies and levels of such a charge include that rearrangement. Bare: In charge +2 the atoms ended in different forms in HSE06 and r²SCAN, so part of their difference is one of structure. With the passivant: In HSE06 these atoms have left their sites in the clean stack, by up to 2.0 Å: in charge +3, Zn48, Al157 and Al163; in charge +2 and +1, Al157. The energies and levels of such a charge include that rearrangement. With the passivant: In HSE06's charge +3 the stack has rebonded well beyond the defect, and an atom over 5 Å away has moved by over 1 Å. Its energy and levels include that rearrangement.", "HSE06": 1.16, "HISS": 1.58, "TASK": -0.07, "r²SCAN": 0.22}, {"member": "N", "note": "In HSE06 these two charges are never the lowest together. In HSE06's charge +5 the passivant has left the vacancy's neighbours, and bonds only to O257 and O247. The vacancy has itself moved or spread, so that charge's energies and levels include a rearrangement, which the bare defect's may lack. Bare: In HSE06 these atoms have left their sites in the clean stack, by up to 2.1 Å: in charge +2, Zn48 and Al163; in charge +1 and 0, Al163. The energies and levels of such a charge include that rearrangement. Bare: In HSE06's charge +2 the stack has rebonded well beyond the defect, and an atom over 5 Å away has moved by over 1 Å. Its energy and levels include that rearrangement. With the passivant: In HSE06 these atoms have left their sites in the clean stack, by up to 3.9 Å: in charge +5, Al157, Al163, O211, O246, O257 and O269; in charge +4 and +3, Al157, Al163, O211, O246 and O257; in charge +2, Al163, O211, O246 and O257. The energies and levels of such a charge include that rearrangement. With the passivant: In HSE06's charge +5, +4, +3 and +2 the stack has rebonded well beyond the defect, and an atom over 5 Å away has moved by over 1 Å. Its energy and levels include that rearrangement. ", "HSE06": 1.04, "HISS": 1.74, "TASK": -0.3, "r²SCAN": -0.06}], "agreement": {"margin": 0.05, "HISS against HSE06": {"on_each_member's_sign": {"agree": 3, "disagree": 0}, "on_each_pair's_order": {"agree": 2, "disagree": 1}, "mean_difference": 0.63, "mean_absolute_difference_as_percent_of_the_mean_size": 22.2, "mean_absolute_difference_in_changes_between_members_as_percent_of_their_mean_size": 6.6}, "TASK against HSE06": {"on_each_member's_sign": {"agree": 1, "disagree": 2}, "on_each_pair's_order": {"agree": 3, "disagree": 0}, "mean_difference": -1.18, "mean_absolute_difference_as_percent_of_the_mean_size": 41.5, "mean_absolute_difference_in_changes_between_members_as_percent_of_their_mean_size": 7.0}, "r²SCAN against HSE06": {"on_each_member's_sign": {"agree": 1, "disagree": 1}, "on_each_pair's_order": {"agree": 1, "disagree": 0}, "mean_difference": -1.02, "mean_absolute_difference_as_percent_of_the_mean_size": 92.7, "mean_absolute_difference_in_changes_between_members_as_percent_of_their_mean_size": 133.3}}}, {"quantity": "the level +1/0 with the passivant, in eV over the valence edge of amorphous InGaZn₄O₇", "methods_and_checks": ["Plane-wave PAW DFT, with waves that fade out about a cutoff of 510 eV and end at 561, the one k-point (¼, ¼, ¼) and 0.01 eV of Gaussian smearing. The meta-GGA r²SCAN and the screened hybrid HSE06 each relaxed all the atoms, at a fixed lattice. The learned potential PET-MAD proposed the forms. Each defect is in its lowest held charge, and a group such as OH is whole unless a note says otherwise. A layer's band edges are calculated apart, in the same functional on a k-mesh, and lined up by the potential at its inner atoms. They are the bulk material's, and lack a thin layer's confinement, though a monolayer's are those of the lone sheet. A crystal's have r²SCAN's shift from spin–orbit coupling, which nothing else has, and a glass's lie in the tails of its bands. Against 10 measured activation energies of H₂'s reaction with dangling bonds and of the H's loss, with zero-point terms, HSE06 was 0.35 eV off on average (16% of their size). That missed our marks, but beat predicting no change between like cases. The others' mean misses were: HISS 0.36 eV (17%), r²SCAN 0.39 eV (18%). At the Si and Ge of a channel, its barriers counted from H₂ in the gas were on average 0.33 eV too low (21%), and its energies to free an H atom 0.48 eV too high (18%). Some of the measured barriers count from H₂ dissolved in the oxide, which could move that first error by 0.1 eV (6%) either way. Those are all in Si, SiGe, SiC or SiO₂, and no other material's, passivant's or step's energy was checked. r²SCAN's anharmonic X–H stretches were on average 2.6% from 12 measured ones, some of them on free surfaces. That failed our check, as it did no better between like cases than predicting no change. Against 10 measured levels of dangling bonds at Si and SiC under SiO₂, HSE06 was 0.58 eV off on average (28% of the gap). That failed our check, as it did no better between like cases than predicting no change. On Si its +1/0 levels were on average 0.31 eV too low (28%), and its 0/−1 levels 0.13 eV too high (12%). On SiC those of a C adatom over a second-layer C, which may not be the measured centre, were 2.01 eV too high (62%). Against 46 measured levels of main-group defects in bulk crystals, placed in the middle of such stacks' channels, HSE06 gave a value for 43, and was 0.13 eV off on average (7% of the gap). That missed our marks, but beat predicting no change between like cases. Against 24 measured levels of transition metals placed likewise, HSE06 was 0.18 eV off on average (13% of the gap). That passed our check. Against 9 measured levels in insulators, which are less surely assigned, HSE06 gave a value for 7, and was 0.54 eV off on average (8% of the insulator's calculated gap), mostly too low. That missed our marks, but beat predicting no change between like cases. Against 36 measured valence offsets at insulators, HSE06 was 0.73 eV off on average (36% of their size), mostly too low. That missed our marks, but beat predicting no change between like cases. HSE06's isotropic hyperfine couplings were a median of 22% from 9 measured ones. That missed our marks, but beat predicting no change between like cases."], "members": [{"member": "2 H", "note": "In HSE06 these two charges are never the lowest together. In HSE06's charge +4 the passivant has left the vacancy's neighbours, and bonds only to O137 and O96. That charge's energies and levels are those of the open vacancy with the passivant beside it. In HSE06's charge +3 the passivant has left the vacancy's neighbours, and bonds only to O247 and O203. That charge's energies and levels are those of the open vacancy with the passivant beside it. Bare: In HSE06 these atoms have left their sites in the clean stack, by up to 2.1 Å: in charge +2, Zn48 and Al163; in charge +1 and 0, Al163. The energies and levels of such a charge include that rearrangement. Bare: In HSE06's charge +2 the stack has rebonded well beyond the defect, and an atom over 5 Å away has moved by over 1 Å. Its energy and levels include that rearrangement. With the passivant: In HSE06 these atoms have left their sites in the clean stack, by up to 2.1 Å: in charge +4, Zn48 and Al163; in charge +3 and +2, Al163. The energies and levels of such a charge include that rearrangement.", "HSE06": 0.28, "HISS": 0.69, "TASK": -0.54}, {"member": "N", "note": "In HSE06 these two charges are never the lowest together. In HSE06's charge +5 the passivant has left the vacancy's neighbours, and bonds only to O257 and O247. The vacancy has itself moved or spread, so that charge's energies and levels include a rearrangement, which the bare defect's may lack. Bare: In HSE06 these atoms have left their sites in the clean stack, by up to 2.1 Å: in charge +2, Zn48 and Al163; in charge +1 and 0, Al163. The energies and levels of such a charge include that rearrangement. Bare: In HSE06's charge +2 the stack has rebonded well beyond the defect, and an atom over 5 Å away has moved by over 1 Å. Its energy and levels include that rearrangement. With the passivant: In HSE06 these atoms have left their sites in the clean stack, by up to 3.9 Å: in charge +5, Al157, Al163, O211, O246, O257 and O269; in charge +4 and +3, Al157, Al163, O211, O246 and O257; in charge +2, Al163, O211, O246 and O257. The energies and levels of such a charge include that rearrangement. With the passivant: In HSE06's charge +5, +4, +3 and +2 the stack has rebonded well beyond the defect, and an atom over 5 Å away has moved by over 1 Å. Its energy and levels include that rearrangement. ", "HSE06": 0.39, "HISS": 0.66, "TASK": -0.69, "r²SCAN": -0.64}], "agreement": {"margin": 0.05, "HISS against HSE06": {"on_each_member's_sign": {"agree": 2, "disagree": 0}, "on_each_pair's_order": {"agree": 0, "disagree": 0, "too_close_to_tell": 1}, "mean_difference": 0.34, "mean_absolute_difference_as_percent_of_the_mean_size": 101.5, "mean_absolute_difference_in_changes_between_members_as_percent_of_their_mean_size": 127.3}, "TASK against HSE06": {"on_each_member's_sign": {"agree": 0, "disagree": 2}, "on_each_pair's_order": {"agree": 0, "disagree": 1}, "mean_difference": -0.95, "mean_absolute_difference_as_percent_of_the_mean_size": 283.6, "mean_absolute_difference_in_changes_between_members_as_percent_of_their_mean_size": 236.4}}}]}